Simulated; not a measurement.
{"formula": "Cu2NiSnO4", "space_group": "P2/m", "property": "lattice thermal conductivity", "of": {"temperature_K": 300}, "method": {"name": "the phonons' Boltzmann equation with three-phonon, four-phonon and isotope scattering but none by spins, and wave-like tunnelling between branches, on forces from r²SCAN+U", "program": "The DFT code, phono3py 4.13 and FourPhonon 1.3, with our own scripts for the force constants", "known_error": "In our test of r²SCAN near 300 K on 44 crystals that are bonded in three dimensions, it lay typically 13% above single crystals' measured values and 50% above polycrystals', and one in ten was off by a factor of 2. None of those was a metal or a magnet, or held hydrogen."}, "notes": ["The conductivity is a mean over directions, for the perfect lattice as it is at 0 K, whether or not that survives to this temperature.", "The force constants were fitted to the forces in 86 randomly displaced supercells, with Born charges found by perturbation theory with PBEsol+U, on the crystal as relaxed in that, with a U of 6.2 eV on Ni.", "The forces are those of the antiferromagnetic state that was calculated, at 0 K. Heat that the spins carry is left out, and so is their scattering of phonons. That scattering would lower the lattice's part, above all where the spins are disordered. In our test at 300 K, MnF₂, MnO and MnTe, and NiO and Fe₂O₃ with a U, came out at 0.7 to 1.4 times their measured conductivities, but Cr₂O₃ at 3.4 times.", "The strongest bonds set the cubic forces' share, which says little of a loosely held atom.", "The carriers' medians are weighted by the heat that each mode carries, and that of the free path needn't be the product of the other two. These medians follow whichever modes still carry the heat, so more scattering can raise them.", "The carriers' speed along a direction is only its part that way, and the figures that name no direction are of the mean.", "Branches are counted from the lowest at each wavevector.", "The phonons' mesh has 1,377 wavevectors, and a listed mode's share of the heat is that of all its equivalent wavevectors together. The modes nearest Γ also stand for the longer waves that the mesh misses, so their shares, and those of the lowest frequencies, depend on the mesh. The four-phonon rates are sampled at random, so the lifetime and share of a mode that is scattered mostly that way can be far off.", "Tunnelling between branches is in the conductivity, and is left out of the shares of the heat and of the medians.", "The grains' walls are taken to scatter every phonon. The values by axis within one grain include tunnelling.", "The crystal is taken as perfectly ordered, and any mixing of its elements on one kind of site, as in a solid solution, would usually lower the conductivity, and greatly if their masses differ widely.", "An element's sites are numbered in the order in which the structure lists them.", "The heat capacity and the diffusivity too are the vibrations' alone.", "Wavevectors q are in the reciprocal axes of the conventional cell.", "The values leave out spin–orbit coupling.", "The remaining notes are on the crystal's structure and ground state.", "r²SCAN binds monovalent Cu in oxides too weakly against divalent Cu and the metal, by about 0.1 eV for each Cu atom in our test against measurement. So it makes Cu₂O unstable against CuO and Cu, though the real one is stable.", "In our tests on oxides of divalent Mn or Ni, the gap in r²SCAN with a U was mostly too narrow, by up to 1.8 eV.", "r²SCAN+U can choose the wrong magnetic order, or give one to a crystal that really has none."], "caution": "Some of these results are doubtful; see the notes after them.", "structure": {"cell": {"a": 5.346, "b": 3.16, "c": 6.049, "beta": 107.85}, "sites": [["Cu", "1a", 0, 0, 0], ["Cu", "1e", 0.5, 0.5, 0], ["Ni", "1f", 0, 0.5, 0.5], ["Sn", "1g", 0.5, 0, 0.5], ["O", "2m", 0.1095, 0, 0.3205], ["O", "2n", 0.3986, 0.5, 0.6823]], "relaxed_in": "r²SCAN+U (U = 2.4 eV on Ni)", "starting_structure": "a calculated one from the Materials Project"}, "values": {"conductivity_W_per_m_K": 23, "conductivity_by_axis_W_per_m_K": {"a": 15, "b": 17, "c": 34}, "principal_conductivities_W_per_m_K": [15, 17, 36], "isotopically_pure_conductivity_W_per_m_K": 23, "conductivity_in_100_nm_grains_W_per_m_K": 9.8, "conductivity_by_axis_within_one_100_nm_grain_W_per_m_K": {"a": 7.2, "b": 8.2, "c": 14}, "frequency_below_which_heat_is_carried_in_100_nm_grains_cm-1": {"50%": 103, "90%": 229}, "percent_of_heat_by_the_lowest_three_branches_in_100_nm_grains": 41, "lattice_thermal_diffusivity_mm2_per_s": 8.5, "isochoric_heat_capacity_MJ_per_m3_K": 2.67, "heat_carriers": {"median_free_path_nm": 180, "median_speed_km_per_s": 3.1, "median_lifetime_ps": 49, "percent_of_heat_capacity_that_carries_half_the_heat": 0.51}, "heat_carriers_along_the_best_direction": {"median_speed_km_per_s": 3.6, "median_lifetime_ps": 89, "percent_of_heat_capacity_that_carries_half_the_heat": 0.21}, "heat_carriers_along_the_worst_direction": {"median_speed_km_per_s": 2.2, "median_lifetime_ps": 40, "percent_of_heat_capacity_that_carries_half_the_heat": 0.38}, "frequency_below_which_heat_is_carried_cm-1": {"50%": 47, "90%": 163}, "percent_of_heat_by_frequency_cm-1": {"0 to 25": 20, "25 to 50": 32, "50 to 75": 12, "75 to 100": 9, "100 to 125": 9, "125 to 150": 5, "150 to 175": 3, "175 to 200": 3, "200 to 225": 1, "over 225": 5}, "percent_of_heat_by_branch": {"1": 38, "2": 25, "3": 5, "4": 5, "5": 8, "6": 4, "7 to 24": 14}, "modes_that_carry_the_most_heat": [{"branch": 1, "at": "q = (1/9, 0, 0)", "equivalent_wavevectors": 2, "frequency_cm-1": 20, "speed_km_per_s": 4.8, "lifetime_ps": 540, "percent_of_heat": 6.8}, {"branch": 1, "at": "q = (1/9, 1/17, 0)", "equivalent_wavevectors": 4, "frequency_cm-1": 24, "speed_km_per_s": 4.5, "lifetime_ps": 260, "percent_of_heat": 4.5}, {"branch": 2, "at": "q = (1/9, 1/17, −1/9)", "equivalent_wavevectors": 4, "frequency_cm-1": 33, "speed_km_per_s": 4.5, "lifetime_ps": 200, "percent_of_heat": 3.4}, {"branch": 1, "at": "q = (0, 1/17, 0)", "equivalent_wavevectors": 2, "frequency_cm-1": 12, "speed_km_per_s": 2.0, "lifetime_ps": 1300, "percent_of_heat": 2.5}, {"branch": 2, "at": "q = (1/9, 0, −1/9)", "equivalent_wavevectors": 2, "frequency_cm-1": 29, "speed_km_per_s": 3.8, "lifetime_ps": 290, "percent_of_heat": 2.2}, {"branch": 2, "at": "q = (0, 1/17, 1/9)", "equivalent_wavevectors": 4, "frequency_cm-1": 33, "speed_km_per_s": 3.9, "lifetime_ps": 180, "percent_of_heat": 2.2}, {"branch": 1, "at": "q = (0, 0, 1/9)", "equivalent_wavevectors": 2, "frequency_cm-1": 13, "speed_km_per_s": 2.0, "lifetime_ps": 1000, "percent_of_heat": 2.0}, {"branch": 1, "at": "q = (1/9, 2/17, −1/9)", "equivalent_wavevectors": 4, "frequency_cm-1": 39, "speed_km_per_s": 4.2, "lifetime_ps": 140, "percent_of_heat": 1.7}], "heat_capacity_weighted_anharmonic_linewidth_percent_of_frequency": 1.2, "cubic_forces_at_classical_thermal_displacements_percent_of_harmonic": 17, "four_phonon_percent_of_heat_carrying_phonons_scattering": 17, "tunnelling_percent_of_conductivity": 1}, "ground_state": {"method": "r²SCAN+U", "program": "dft", "energy_above_hull_meV_per_atom": 20, "magnetic_order": "antiferromagnetic"}, "notes_on_the_results": {"notes": ["The direction of the lowest principal value lies 1° from a.", "The conductivity would be 43% higher without four-phonon scattering, and unchanged in the relaxation-time approximation. The rise without four-phonon scattering is more than those collisions' share suggests, partly since it rests on modes with little other scattering, which are sampled coarsely.", "Our own correction for the longest sound waves, which phono3py's mesh samples poorly, gives 14% of the conductivity.", "By the fitted force constants, the lowest optical mode at Γ is 58 cm⁻¹, moving the atoms mostly along a, with 91% of its kinetic energy on Cu (57% on Cu2 and 33% on Cu1); and the lowest mode of the waves that double the cell, at q = (0, 0, 1/2), is 47 cm⁻¹, moving the atoms mostly along b, with 52% of its kinetic energy on Sn, 24% on Ni and 24% on O (13% on O2 and 11% on O1). A mode can be low because its atoms are heavy, so these shares needn't show which atom is held most loosely.", "A separate calculation of its harmonic spectrum, by frozen waves, found no imaginary mode at its own wavevectors."]}, "run_times": {"this_property": ["Drawing of randomly displaced supercells: 3 s on 4 vCPUs (AMD EPYC).", "r²SCAN+U single point, 90 runs (spin-polarised): from 22 s (48 atoms, 12 k-points) to 86 s (80 atoms, 12 k-points) on 16 vCPUs (AMD EPYC), summing to 69 min.", "PBEsol+U single point (16 atoms, 48 k-points, spin-polarised): 21 s on 4 vCPUs (AMD EPYC).", "PBEsol+U single point, 2 runs (16 atoms, 192 k-points, spin-polarised): 15 to 18 s each on 16 vCPUs (AMD EPYC).", "PBEsol+U relaxation (16 atoms, 100 k-points, spin-polarised, 6 steps): 20 s on 16 vCPUs (AMD EPYC).", "PBEsol+U single point with band energies, 2 runs (16 atoms, 192 k-points, spin-polarised): 15 s (bands at 10 k-points) and 29 s (bands at 193 k-points) on 16 vCPUs (AMD EPYC).", "PBEsol+U DFPT permittivity and Born charges with their ground state (16 atoms, 192 k-points, further k-points of its own for the field's response, spin-polarised): 2.4 min on 16 vCPUs (AMD EPYC).", "phono3py and FourPhonon, phonon Boltzmann transport with three-phonon scattering and randomly sampled four-phonon processes, after a fit of force constants to given forces (8 atoms, 1,377 three-phonon q-points): 7.8 min on 16 vCPUs (AMD EPYC).", "Together these used 22 vCPU-hours."]}}